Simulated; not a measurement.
{"formula": "BeO", "space_group": "P6_3mc", "property": "relaxed structure and ground state", "method": {"name": "PBE", "program": "dft", "in_general": "The crystal is relaxed with density functional theory in a plane-wave PAW code, using PBE, a GGA functional, with spin. DFT starts from a learned potential's guess (PET-MAD or PET-OMat) where that lies near the starting structure, and from the starting structure too where the guess goes far. A few collinear magnetic orders are tried wherever a moment survives, and the relaxation keeps the starting symmetry unless such an order lowers it. All this is at 0 K, for perfectly ordered crystals, without zero-point energy, spin–orbit coupling, a Hubbard U or long-range dispersion forces."}, "structure": {"cell": {"a": 2.712, "c": 4.404}, "sites": [["Be", "2b", "1/3", "2/3", 0], ["O", "2b", "1/3", "2/3", 0.3778]], "relaxed_in": "PBE", "starting_structure": "a measured one from the Crystallography Open Database", "before_relaxation": {"space_group": "P6_3mc", "cell": {"a": 2.698, "c": 4.38}, "sites": [["Be", "2b", "1/3", "2/3", 0], ["O", "2b", "1/3", "2/3", 0.378]]}}, "values": {"volume_Å3_per_atom": 7.01, "density_g_per_cm3": 2.96, "formation_energy_eV_per_atom": -2.735, "band_gap_eV": 7.45, "least_direct_gap_eV": 7.45, "magnetic_order": "none"}, "measured": ["Measured at an unlisted temperature: a = 2.698 Å and c = 4.380 Å (Wyckoff, Crystal Structures, volume 1, 1963; COD 9008861). The relaxed volume is 1.6% larger. In the measured cell, the relaxed fractional coordinates put every atom within 0.01 Å of its measured place."], "notes_on_the_results": {"notes": ["Relaxed BeO: space group P6_3mc, 4 atoms in the primitive cell, 7.01 Å³ per atom, 2.96 g/cm³", "Neighbours: Be has 4 O at 1.66 Å [BeO₄ tetrahedron]. O has 4 Be at 1.66 Å. The shortest Be–Be distance is 2.70 Å.", "Formation energy: −2.735 eV per atom, from hcp Be (space group P6_3/mmc) and O₂ molecules.", "Magnetism: no moments survive from a start with parallel spins.", "Band gap (PBE): 7.45 eV, direct, at Γ."]}, "run_times": {"this_calculation": ["PBE single point, 2 runs (4 atoms): 3 s (1,764 k-points) and 7 s (486 k-points, spin-polarised) on 4 vCPUs (Intel Xeon).", "PBE relaxation (4 atoms, 486 k-points, 6 steps): 4 s on 4 vCPUs (Intel Xeon).", "PBE single point with band energies, 2 runs (4 atoms, 405 k-points): 2 s (bands at 3 k-points) and 6 s (bands at 174 k-points) on 4 vCPUs (Intel Xeon).", "Together these used 88 vCPU-seconds."]}}